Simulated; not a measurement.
{"formula": "Ni2SbSe3", "space_group": "R-3m", "property": "magnetic ground state among collinear orders", "method": {"name": "r²SCAN+rVV10", "program": "dft", "known_error": "On metals of V to Ni other than oxides and halides in our tests, it told rightly whether a magnet has a net moment or is an antiferromagnet in 82 of 96, made strong magnets' net moments 14% too large on average, and gave moments to 13 of 22 that have no magnetic order. Its competing phases and elements may have used any of our builds. Put on one zero, their energies agreed within 0.13 meV per atom in nine of ten, but about one magnetic run in fifty ended in another state."}, "notes": ["The values leave out spin–orbit coupling."], "values": {"magnetic_order": "none", "kind_of_order_is_decided_in_this_method": true, "net_moment_μB_per_formula_unit": 0.0}, "structure": {"cell": {"a": 6.958, "c": 16.687}, "sites": [["Ni", "3a", 0, 0, 0], ["Ni", "9e", 0.5, 0, 0], ["Sb", "6c", 0, 0, 0.2343], ["Se", "18h", 0.1655, 0.8345, 0.5918]], "relaxed_in": "r²SCAN+rVV10", "starting_structure": "a calculated one from the Alexandria database"}, "ground_state": {"method": "r²SCAN+rVV10", "program": "dft", "energy_above_hull_meV_per_atom": 102}, "notes_on_the_results": {"notes": ["No lower state came from starting with parallel or opposed spins."]}}